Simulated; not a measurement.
{"formula": "SrRh2GeAs", "space_group": "I4mm", "property": "electric field gradients and quadrupole couplings", "method": {"name": "r²SCAN", "program": "dft", "known_error": "In our tests on 74 crystals, 83 quadrupole couplings of various elements lay typically 10% from the measured ones, and within 25% four times in five, though small ones can be far off."}, "notes": ["The gradients are for atoms at rest. Vzz is the tensor's principal value of largest size. A coupling is the size of eQVzz/h, for the isotope's tabulated quadrupole moment Q (Stone, IAEA, INDC(NDS)-0833, 2021)."], "caution": "Some of these results are doubtful; see the notes after them.", "structure": {"cell": {"a": 4.159, "c": 11.083}, "sites": [["Sr", "2a", 0, 0, 0], ["Rh", "4b", 0, 0.5, 0.2478], ["Ge", "2a", 0, 0, 0.3634], ["As", "2a", 0, 0, 0.628]], "relaxed_in": "r²SCAN", "starting_structure": "a calculated one from the Open Quantum Materials Database"}, "values": {"sites": {"Sr": {"Vzz_1e21_V_per_m2": -3.19, "asymmetry": 0.0, "isotope": "87Sr", "quadrupole_coupling_size_MHz": 23.5, "highest_NQR_line_MHz": 3.92}, "Rh": {"Vzz_1e21_V_per_m2": -1.69, "asymmetry": 0.24}, "Ge": {"Vzz_1e21_V_per_m2": 8.03, "asymmetry": 0.0, "isotope": "73Ge", "quadrupole_coupling_size_MHz": 38.0, "highest_NQR_line_MHz": 6.34}, "As": {"Vzz_1e21_V_per_m2": 5.41, "asymmetry": 0.0, "Vzz_axis": "along c", "isotope": "75As", "quadrupole_coupling_size_MHz": 40.6, "highest_NQR_line_MHz": 20.3}}}, "ground_state": {"method": "r²SCAN", "program": "dft", "energy_above_hull_meV_per_atom": 4, "magnetic_order": "none"}, "notes_on_the_results": {"notes": ["By Löwdin's projections, As's p orbital along the axis of Vzz holds 1.12 electrons, and the two across it 1.22 each on average. These counts move charge from anions to cations, so they compare only between sites with like neighbours, and to about 0.03 electron. In our tests an imbalance of under 0.2 electron followed the gradient poorly.", "At Sr, Rh and Ge, a coarser mesh of k-points may change the gradient by up to a quarter, or by 0.04 × 10²¹ V/m² where it is small."]}, "run_times": {"this_property": ["r²SCAN single point with electric field gradients, 2 runs (5 atoms): 28 s (1,944 k-points) and 51 s (4,000 k-points) on 4 vCPUs (AMD EPYC).", "r²SCAN single point (5 atoms, 864 k-points): 23 s on 4 vCPUs (AMD EPYC).", "Together these used 6.8 vCPU-minutes."]}}